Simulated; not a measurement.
{"formula": "U3O8", "space_group": "Cmmm", "property": "orbital make-up of the electronic states", "method": {"name": "r²SCAN+U (U = 1 eV on uranium), with Löwdin's projections of the states", "program": "dft", "known_error": "We haven't tested it with a U on an f shell, and without a U another choice of orbitals often changes a share by 10 to 60% of itself, and typically moves a centre by 0.1 eV, or by 0.3 for an early metal's d and 0.7 for a metal's p."}, "notes": ["The DFT code projects the states on free atoms' orbitals, made orthogonal by Löwdin's method, and our own script averages over energy, so counts and shares are approximate.", "A shell's centre is the mean energy of the middle 80% of its filled states, over all its element's atoms, and its marks are the means around their 10% and 90% points. Its count includes its share of the bonds, so a formally empty shell has one too.", "What a shell has below the lowest energy that is counted, as in the 2s bands of N, O and F, is left out, so its count can be short.", "Energies are from the valence-band top, and states are counted down to −12 eV. A shell may have gaps between its marks, so its centre is a mean and needn't be a level. Weight in a distant band can pull a mark far out, and the centre too.", "The U lowers the filled states of the shell that it acts on and raises the empty ones, so these figures depend on its size.", "In reality the 5f states of U are much changed by spin–orbit coupling and by correlation, which are left out, so their figures are only a rough guide.", "The shares of the highest filled and the lowest empty state are means over any states that are degenerate with them. Those within 0.3 eV can differ, since a flatter band nearby can outweigh that state.", "The rest of the states lies in shells that aren't named, such as most elements' outer s, or in no orbital, as between the atoms. Most metals' empty p shells aren't projected on, so their neighbours' counts and shares take in part of that weight.", "The d shell of U is wide enough to take in part of the neighbours' states, so its weight in the filled states can be too high.", "The remaining notes are on the crystal's structure and ground state.", "A real form can lie above another if it is made at high pressure or temperature. DFT can also misrank two forms, as r²SCAN puts rutile above anatase, and hcp Co above bcc.", "The ground state's moments on uranium are the spins alone, without the orbital moments that spin–orbit coupling brings. The real moments on uranium, and their order, may be quite different, or they may vanish.", "In our tests on UO₂, CeO₂ and CeF₃, the gap in r²SCAN+U was about 1 to 3 eV too narrow (against the measured gaps in Chen and Kaltsoyannis, J. Phys. Chem. C 126, 11426, 2022; Lukens et al., Chemical Science, 2023; and Itoh et al., Journal of Luminescence, 2009).", "With spin–orbit coupling a gap in r²SCAN+U is usually too narrow, so it needn't be nearer the real one than the gap without.", "r²SCAN+U can choose the wrong magnetic order, or give one to a crystal that really has none."], "caution": "The crystal's structure or ground state is in some doubt; see the notes after the results.", "structure": {"cell": {"a": 7.111, "b": 11.467, "c": 4.144}, "sites": [["U", "2a", 0, 0, 0], ["U", "4i", 0, 0.319, 0], ["O", "2b", 0.5, 0, 0], ["O", "2d", 0, 0, 0.5], ["O", "4j", 0, 0.3144, 0.5], ["O", "8p", 0.1814, 0.143, 0]], "relaxed_in": "r²SCAN+U (U = 1 eV on uranium)", "starting_structure": "a calculated one from the Materials Project"}, "values": {"filled_shells": {"U 6d": {"electrons_per_atom": 1.5, "centre_eV": -4.05, "lower_mark_eV": -5.2, "upper_mark_eV": -2.6}, "U 5f": {"electrons_per_atom": 2.4, "centre_eV": -2.09, "lower_mark_eV": -3.9, "upper_mark_eV": 0.0}, "O 2p": {"electrons_per_atom": 4.5, "centre_eV": -3.01, "lower_mark_eV": -4.8, "upper_mark_eV": -1.6}}, "shares_within_0.3_eV_of_the_valence_band_top_percent": {"U 5f": 94, "O 2p": 5, "the rest": 1}, "shares_within_0.3_eV_of_the_conduction_band_bottom_percent": {"U 5f": 98, "O 2p": 1, "the rest": 1}, "shares_of_the_highest_filled_state_percent": {"U 5f": 90, "O 2p": 9, "the rest": 1}, "shares_of_the_lowest_empty_state_percent": {"U 5f": 99, "the rest": 1}}, "ground_state": {"method": "r²SCAN+U", "program": "dft", "energy_above_hull_meV_per_atom": 6, "magnetic_order": "antiferromagnetic"}, "notes_on_the_results": {"notes": ["The remaining notes are on the crystal's structure and ground state.", "The crystal's relaxation began in space group Cmcm with 22 atoms in the primitive cell, and ended within 0.03 Å of the higher symmetry of space group Cmmm.", "The crystal lies 6 meV per atom above another structure of this formula, a measured one (COD 2107047) in space group Cmcm.", "The electrons with a U may settle in several states, and this is the lowest that a search found in this cell."]}, "run_times": {"this_property": ["r²SCAN+U single point with density of states (22 atoms, 48 k-points, 567-point k-mesh for the density of states, spin-polarised): 51 s on 16 vCPUs (AMD EPYC)."]}}